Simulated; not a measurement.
{"subject": "Diffusion of Al in place of Si, with one Si vacancy, along the coincidence interface of tetragonal MoSi2(110) with N-terminated TiN(111)", "series": ["Vacancies, alone or with a guest, diffusing along the coincidence interface of tetragonal MoSi2(110) with N-terminated TiN(111), in which the moving element changes", "Diffusion of Al in place of Si, with one Si vacancy, along interfaces of MoSi2 (C11b), in which the liner or cap changes"], "method": "Plane-wave PAW r²SCAN, at a cutoff of 510 eV, with no spin–orbit coupling, zero-point energy, tunnelling or entropy. The periodic cell has 141 sites and one defect, 9.0 Å from its images. Its size is fixed, as are the atoms at its second interface, 14.2 Å away through the MoSi2 and 9.4 Å on the other side. The perfect crystal's cell has 81 sites, and meshes that are about as dense. The perfect crystal's lowest form was also relaxed in r²SCAN in a cell of 432 sites. That changes its lowest energy by -0.74 eV in r²SCAN, -0.63 eV in PBEsol and -0.62 eV in RPBE, and the segregation energies count from there. The perfect crystal's barriers are still the smaller cell's. A learned potential proposed the defect's forms and the hops between them, some of several atoms at once, from 4.5 Å into the MoSi2, where heights are negative, to 1.0 Å beyond the interface. The guest wasn't tried on the sites of the TiN or inside that, where it may lie lower. An optimiser of ours then relaxed on r²SCAN's forces the forms that might be lowest, and the forms and saddles of the lowest routes, aiming at 0.03 eV/Å, on 6 k-points and with a Gaussian smearing of 0.25 eV. Those runs had no spin. It passed by those of the host's hops that the potential, corrected by the case's DFT results, put about 0.3 eV or more under their route's top. Hops in which atoms pass from site to site in a ring round the cell, or that take an antisite about half its width from the rest of the defect, were left out. Each relaxed hop was traced from end to end, in steps that move no atom by more than about 1 Å, so a short one may have no points but its ends and its top. No frequencies were calculated. Each energy is a single point on 35 k-points, with a search for lower electronic states, extrapolated from a smearing of 0.15 eV. There the program solves a few k-points and interpolates to the rest, and the search's trials take a coarser mesh. The other methods are such single points on r²SCAN's deciding structures, on 35 k-points, scaled to their own volume of MoSi2: PBEsol (480 eV, lengths × 0.9978) and RPBE (480 eV, lengths × 1.0101). Lengths, charges and moments are r²SCAN's. A route is a chain of hops that carries Al on without end, at least partly along the named direction, and its migration barrier is its highest point over that defect's lowest form. A guest and its vacancy or extra atom travel together, within about half the cell's width, so routes on which they part are left out. Of the host's atoms only Si was sent from site to site, so forms and routes with antisites weren't sought, though any that turned up count. They could raise or lower the barrier. Each migration barrier counts from the lowest state in its own cell, so where the interface binds the mover it can have a higher one than the crystal and still carry more.", "known_errors": "In random cases without a gap, a second search, twice as hard and on another potential, changed the easiest direction's value by 0.03 eV on average (2% of the mean value), and by over 0.1 eV in 4 of 32, and the other direction's by 0.02 eV on average (1% of the mean value), and by over 0.1 eV in 3 of 32. In tests, mostly of metals' grain boundaries, a new search in a cell of about twice the area changed the easiest direction's value by 0.15 eV on average (8% of the mean value), and by over 0.1 eV in 7 of 12, and the other direction's by 0.13 eV on average (6% of the mean value), and by over 0.1 eV in 3 of 11. One ordered boundary or interface at 0 K isn't a real one, which is more disordered and has many routes. In MoSi2 and WSi2 a defect's energy can converge slowly with the cell's size. So a weak binding's sign may differ at a lower coverage. ", "lab_check": "This sort missed its lab check, of activation energies along wires' interfaces. Differences between liners or caps were off by 0.39 eV, or 128% of their measured size. Real liners and caps are often amorphous, and ours are crystals.", "clean_interface": {"method": "r²SCAN", "surface_cells_of_wire_and_partner": [4, 9], "angle_between_their_shortest_lattice_vectors_deg": 0.1, "wire_strain_percent": 0, "partner_principal_strains_percent": [0.9, 0.6], "wire_thickness_A": 14.2, "partner_thickness_A": 9.4, "wire_atoms_in_a_full_layer": 12, "wire_atoms_added_at_the_interface": 6, "wires_outer_layers": [{"atoms": 6, "spacing_from_the_partners_first_layer_A": 0.97}, {"atoms": 12, "spacing_from_the_partners_first_layer_A": 3.25}], "pairs_across_the_interface": {"Mo-N": {"shortest_A": 2.11, "within_2.7_A": {"pairs_per_nm2": 8.5, "mean_A": 2.15}}, "Mo-Ti": {"shortest_A": 2.66, "within_3.77_A": {"pairs_per_nm2": 8.5, "mean_A": 2.81}}, "Si-N": {"shortest_A": 1.81, "within_2.18_A": {"pairs_per_nm2": 16.9, "mean_A": 1.86}}, "Si-Ti": {"shortest_A": 2.41, "within_3.25_A": {"pairs_per_nm2": 14.1, "mean_A": 2.8}}}, "work_of_separation_J_m2": 3.15, "parted_face": "The faces keep the interface's own arrangement or number of atoms, so they aren't both perfect.", "work_of_adhesion_against_a_perfect_face_J_m2": 2.27, "work_of_parting_one_layer_within_the_wire_J_m2": 4.23, "found_by": "learned potentials' searches over translations and the number of the wire's formula units, with the lowest forms relaxed in r²SCAN. The orientation and termination were chosen, and the interface was kept sharp."}, "in_the_perfect_crystal": [{"defect": "Al in place of Si, with one Si vacancy", "searched": {"PET-MAD": {"starts": 42, "forms": 11, "paths": 26}, "r²SCAN": {"forms": 10, "paths": 2, "further_tops_looked_at": 1}}, "forms": [{"form": "A", "Al": {"neighbours_A": {"Si": [2.56, 2.56, 2.64, 2.72, 2.95, 2.95, 3.31, 3.31], "Mo": [2.6, 2.63, 2.7, 2.7, 2.83]}, "next_atom_beyond_those_A": 4.03, "Voronoi_volume_A3": 15.2, "from_the_nearest_Si_site_A": 0.2, "Bader_charge_e": 1.85}, "emptiest_Si_site_before_it_was_emptied": {"neighbours_A": {"Si": [2.58, 2.63, 2.63, 2.63, 2.63, 3.2, 3.2, 3.2, 3.2], "Mo": [2.6, 2.6, 2.6, 2.6, 2.62]}, "next_atom_beyond_those_A": 4.11, "Voronoi_volume_A3": 13.4}, "nearest_atom_to_that_site_now_A": 2.43, "Al_to_that_A": 2.43, "over_the_lowest_form_eV": {"r²SCAN": 0.0}}, {"form": "B", "Al": {"neighbours_A": {"Si": [2.59, 2.61, 2.62, 2.62, 2.62, 3.17, 3.18, 3.18, 3.19], "Mo": [2.63, 2.65, 2.66, 2.66, 2.66]}, "next_atom_beyond_those_A": 4.12, "Voronoi_volume_A3": 13.6, "from_the_nearest_Si_site_A": 0.02, "Bader_charge_e": 1.95}, "emptiest_Si_site_before_it_was_emptied": {"neighbours_A": {"Si": [2.58, 2.63, 2.63, 2.63, 2.63, 3.2, 3.2, 3.2, 3.2], "Mo": [2.6, 2.6, 2.6, 2.6, 2.62]}, "next_atom_beyond_those_A": 4.11, "Voronoi_volume_A3": 13.4}, "nearest_atom_to_that_site_now_A": 2.46, "Al_to_that_A": 6.41, "over_the_lowest_form_eV": {"r²SCAN": 0.04}}, {"form": "C", "Al": {"neighbours_A": {"Si": [2.59, 2.61, 2.61, 2.62, 2.65, 3.15, 3.15, 3.2, 3.2], "Mo": [2.61, 2.64, 2.67, 2.67, 2.68]}, "next_atom_beyond_those_A": 4.12, "Voronoi_volume_A3": 13.6, "from_the_nearest_Si_site_A": 0.04, "Bader_charge_e": 1.95}, "emptiest_Si_site_before_it_was_emptied": {"neighbours_A": {"Si": [2.58, 2.63, 2.63, 2.63, 2.63, 3.2, 3.2, 3.2, 3.2], "Mo": [2.6, 2.6, 2.6, 2.6, 2.62]}, "next_atom_beyond_those_A": 4.11, "Voronoi_volume_A3": 13.4}, "nearest_atom_to_that_site_now_A": 2.45, "Al_to_that_A": 4.48, "over_the_lowest_form_eV": {"r²SCAN": 0.06}}, {"form": "D", "Al": {"neighbours_A": {"Si": [2.57, 2.57, 2.57, 2.63, 2.63, 3.17, 3.17, 3.28], "Mo": [2.64, 2.64, 2.65, 2.68, 2.68]}, "next_atom_beyond_those_A": 4.01, "Voronoi_volume_A3": 13.7, "from_the_nearest_Si_site_A": 0.05, "Bader_charge_e": 1.93}, "emptiest_Si_site_before_it_was_emptied": {"neighbours_A": {"Si": [2.58, 2.63, 2.63, 2.63, 2.63, 3.2, 3.2, 3.2, 3.2], "Mo": [2.6, 2.6, 2.6, 2.6, 2.62]}, "next_atom_beyond_those_A": 4.11, "Voronoi_volume_A3": 13.4}, "nearest_atom_to_that_site_now_A": 2.46, "Al_to_that_A": 3.16, "over_the_lowest_form_eV": {"r²SCAN": 0.18}}], "main_hops": [{"hop": 1, "between_forms": ["A", "A"], "atoms_that_move_A": [["Al", 2.23]], "Al_at_the_top": {"neighbours_A": {"Mo": [2.43, 2.43], "Si": [2.58, 2.58, 2.58, 2.58]}, "next_atom_beyond_those_A": 3.23, "Voronoi_volume_A3": 16.6, "Bader_charge_e": 1.91}, "top_over_its_two_ends_eV": {"r²SCAN": [0.51, 0.51]}, "top_over_the_lowest_form_eV": {"r²SCAN": 0.51}}, {"hop": 2, "between_forms": ["A", "D"], "atoms_that_move_A": [["Si", 2.35]], "Si_at_the_top": {"neighbours_A": {"Mo": [2.36, 2.38], "Si": [2.54, 2.58, 2.65], "Al": [2.61]}, "next_atom_beyond_those_A": 3.1, "Voronoi_volume_A3": 16.5, "Bader_charge_e": -0.12}, "top_over_its_two_ends_eV": {"r²SCAN": [0.6, 0.42]}, "top_over_the_lowest_form_eV": {"r²SCAN": 0.6}}], "lowest_route_in_any_direction": {"hops_in_a_repeat": 10, "repeat_A": 4.53, "highest_hop": 2, "migration_barrier_eV": {"r²SCAN": 0.6, "PBEsol": 0.62, "RPBE": 0.56}}}], "at_the_interface": [{"defect": "Al in place of Si, with one Si vacancy", "searched": {"PET-MAD": {"starts": 233, "forms": 270, "paths": 530}, "r²SCAN": {"forms": 21, "paths": 20, "further_tops_looked_at": 29}}, "forms": [{"form": "A", "Al": {"height_A": 0.3, "neighbours_A": {"N": [1.91, 1.96, 1.98]}, "next_atom_beyond_those_A": 2.56, "Voronoi_volume_A3": 13.2, "from_the_nearest_Si_site_A": 0.11, "Bader_charge_e": 2.16}, "emptiest_Si_site_before_it_was_emptied": {"height_A": 0.32, "neighbours_A": {"N": [1.83, 1.83, 1.84]}, "next_atom_beyond_those_A": 2.43, "Voronoi_volume_A3": 11.6}, "nearest_atom_to_that_site_now_A": 1.89, "Al_to_that_A": 2.89, "over_the_lowest_form_eV": {"r²SCAN": 0.0}}, {"form": "B", "Al": {"height_A": 0.29, "neighbours_A": {"N": [1.91, 1.97, 1.99]}, "next_atom_beyond_those_A": 2.56, "Voronoi_volume_A3": 13.1, "from_the_nearest_Si_site_A": 0.11, "Bader_charge_e": 2.16}, "emptiest_Si_site_before_it_was_emptied": {"height_A": 0.32, "neighbours_A": {"N": [1.83, 1.83, 1.84]}, "next_atom_beyond_those_A": 2.43, "Voronoi_volume_A3": 11.6}, "nearest_atom_to_that_site_now_A": 1.9, "Al_to_that_A": 2.89, "over_the_lowest_form_eV": {"r²SCAN": 0.08}}, {"form": "C", "Al": {"height_A": 0.3, "neighbours_A": {"N": [1.89, 1.94, 2.0]}, "next_atom_beyond_those_A": 2.51, "Voronoi_volume_A3": 12.9, "from_the_nearest_Si_site_A": 0.08, "Bader_charge_e": 2.21}, "emptiest_Si_site_before_it_was_emptied": {"height_A": 0.32, "neighbours_A": {"N": [1.81, 1.86, 1.87]}, "next_atom_beyond_those_A": 2.48, "Voronoi_volume_A3": 11.9}, "nearest_atom_to_that_site_now_A": 1.85, "Al_to_that_A": 2.91, "over_the_lowest_form_eV": {"r²SCAN": 0.24}}], "main_hops": [{"hop": 1, "between_forms": ["one that isn't listed", "one that isn't listed"], "atoms_that_move_A": [["Si", 1.71], ["Al", 1.57]], "Al_at_the_top": {"height_A": 0.2, "neighbours_A": {"N": [1.96, 2.06, 2.07], "Ti": [2.46], "Mo": [2.46]}, "next_atom_beyond_those_A": 3.24, "Voronoi_volume_A3": 14.3, "Bader_charge_e": 2.15}, "top_over_the_lowest_form_eV": {"r²SCAN": 1.39}}, {"hop": 2, "between_forms": ["one that isn't listed", "one that isn't listed"], "atoms_that_move_A": [["Si", 3.22]], "Si_at_the_top": {"height_A": -0.13, "neighbours_A": {"N": [1.73]}, "next_atom_beyond_those_A": 2.33, "Voronoi_volume_A3": 15.7, "Bader_charge_e": 1.09}, "top_over_the_lowest_form_eV": {"r²SCAN": 1.4}}, {"hop": 3, "between_forms": ["B", "C"], "atoms_that_move_A": [["Al", 2.8]], "Al_at_the_top": {"height_A": -0.22, "neighbours_A": {"N": [1.78]}, "next_atom_beyond_those_A": 2.35, "Voronoi_volume_A3": 16.1, "Bader_charge_e": 1.99}, "top_over_its_two_ends_eV": {"r²SCAN": [1.37, 1.2]}, "top_over_the_lowest_form_eV": {"r²SCAN": 1.45}}, {"hop": 4, "between_forms": ["B", "one that isn't listed"], "atoms_that_move_A": [["Si", 3.33]], "Si_at_the_top": {"height_A": -0.19, "neighbours_A": {"N": [1.72]}, "next_atom_beyond_those_A": 2.35, "Voronoi_volume_A3": 16.1, "Bader_charge_e": 1.01}, "top_over_the_lowest_form_eV": {"r²SCAN": 1.47}}], "lowest_route_along_[-111]": {"hops_in_a_repeat": 28, "repeat_A": {"[-111]": 4.54, "the normal to [-111]": 7.84}, "highest_hop": 4, "migration_barrier_eV": {"r²SCAN": 1.47, "PBEsol": 1.44, "RPBE": 1.38}}, "lowest_route_along_the_normal_to_[-111]": {"hops_in_a_repeat": 28, "repeat_A": {"[-111]": 4.54, "the normal to [-111]": 7.84}, "highest_hop": 4, "migration_barrier_eV": {"r²SCAN": 1.47, "PBEsol": 1.44, "RPBE": 1.38}}}], "result": {"in the perfect crystal": {"migration_barrier_eV": {"r²SCAN": 0.6, "PBEsol": 0.62, "RPBE": 0.56}}, "along [-111]": {"migration_barrier_eV": {"r²SCAN": 1.47, "PBEsol": 1.44, "RPBE": 1.38}}, "along the normal to [-111]": {"migration_barrier_eV": {"r²SCAN": 1.47, "PBEsol": 1.44, "RPBE": 1.38}}, "segregation_energy_eV_negative_if_bound": {"r²SCAN": -1.88, "PBEsol": -1.52, "RPBE": -1.74}, "easiest_top_over_the_lowest_state_in_the_perfect_crystal_eV": {"r²SCAN": -0.41, "PBEsol": -0.08, "RPBE": -0.37}, "easiest_direction_less_the_perfect_crystal_eV": {"r²SCAN": 0.87, "PBEsol": 0.83, "RPBE": 0.82}, "agreement": "The methods agree on the sign. In r²SCAN, PBEsol and RPBE the migration barrier is higher along the interface. They span 0.05 eV, or 6% of the largest.", "with_the_segregation_energy_counted": {"about": "That difference plus the segregation energy is the change in the activation energy of the flux that this defect carries, while it's dilute and in equilibrium with the perfect crystal. A strongly bound one soon fills its sites, and then gains less. Another defect may carry more.", "easiest_direction_less_the_perfect_crystal_eV": {"r²SCAN": -1.01, "PBEsol": -0.7, "RPBE": -0.92}, "agreement": "The methods agree on the sign. In r²SCAN, PBEsol and RPBE that flux has a lower activation energy along the interface. They span 0.31 eV, or 31% of the largest."}, "log10_rates": {"about": "The common logarithm of (kT/h) exp(−E/kT), per second, with that migration barrier as E. The prefactor is assumed, and entropies and correlation are left out, so it may be off by a few powers of ten. It's for a defect that is already there.", "at_100_C": {"easiest direction": {"r²SCAN": -7.0, "PBEsol": -6.6, "RPBE": -5.7, "spread": 1.3}, "perfect crystal": {"r²SCAN": 4.8, "PBEsol": 4.5, "RPBE": 5.3, "spread": 0.8}}, "at_400_C": {"easiest direction": {"r²SCAN": 2.1, "PBEsol": 2.4, "RPBE": 2.8, "spread": 0.7}, "perfect crystal": {"r²SCAN": 8.7, "PBEsol": 8.5, "RPBE": 9.0, "spread": 0.5}}}}, "structures": {"of": "Al in place of Si, with one Si vacancy, at the interface, relaxed in r²SCAN", "cell_A": [[9.0347, 0.0, 0.0], [4.4959, 7.8367, 0.0], [1.022, 0.5919, 23.6454]], "interface_at_z_A": 11.82, "symbols": "Mo Mo Mo Mo Ti Ti Ti Ti Ti Ti Ti Ti Ti N N N N N N N N N Si Si Si Si Si Si Si Si Mo Mo Mo Mo Mo Mo Mo Mo Mo Mo Mo Mo Mo Mo Mo Mo Mo Mo Mo Mo N N N N N N N N N Ti Ti Ti Ti Ti Ti Ti Ti Ti N N N N N N N N N Ti Ti Ti Ti Ti Ti Ti Ti Ti N N N N N N N N N Mo Mo Si Si Si Si Si Si Si Si Si Si Si Si Si Si Si Si Si Si Si Si Si Si Si Si Si Si Si Si Si Si Si Si Si Si Si Si Si Si Si Si Si Si Al", "lowest_form_A": [[4.51, 1.83, 22.25], [9.05, 1.76, 21.85], [6.72, 5.64, 22.26], [11.35, 5.63, 22.25], [7.48, 6.09, 19.26], [4.51, 0.9, 19.25], [5.97, 3.5, 19.18], [10.53, 6.09, 19.25], [7.52, 0.87, 19.2], [9.01, 3.48, 19.15], [4.49, 6.07, 19.18], [1.48, 0.88, 19.15], [2.99, 3.49, 19.2], [9.01, 5.1, 20.23], [10.59, 7.89, 20.31], [7.52, 2.63, 20.37], [12.02, 5.24, 20.22], [13.54, 7.84, 20.37], [10.52, 2.62, 20.31], [6.03, 5.24, 20.21], [7.39, 7.9, 20.23], [4.51, 2.61, 20.22], [6.8, 3.04, 22.03], [4.54, 4.38, 22.4], [11.23, 3.02, 22.0], [9.05, 4.55, 21.96], [8.98, 6.95, 22.47], [6.93, 8.21, 21.96], [13.53, 7.01, 22.03], [11.17, 8.22, 22.04], [9.14, 7.05, 0.82], [4.59, 7.05, 0.74], [6.87, 3.11, 0.74], [2.33, 3.11, 0.82], [10.24, 5.08, 3.04], [5.72, 5.08, 3.04], [8.0, 1.16, 3.02], [3.48, 1.16, 3.04], [2.33, 3.12, 5.3], [6.85, 3.12, 5.29], [4.58, 7.05, 5.29], [9.1, 7.05, 5.29], [3.46, 1.17, 7.54], [7.99, 1.19, 7.58], [5.7, 5.07, 7.54], [10.22, 5.08, 7.54], [9.12, 7.06, 9.67], [4.59, 6.99, 9.74], [6.78, 3.18, 9.83], [2.3, 3.12, 9.85], [4.67, 2.68, 13.15], [5.91, 5.08, 13.06], [7.62, 7.8, 13.05], [7.4, 2.69, 13.14], [9.04, 5.34, 13.05], [10.4, 7.77, 13.21], [10.64, 2.68, 13.0], [12.13, 5.29, 13.21], [13.53, 7.73, 13.14], [3.07, 1.8, 14.08], [4.48, 4.34, 14.39], [6.09, 6.99, 14.28], [6.03, 1.65, 14.24], [7.58, 4.43, 14.29], [9.01, 6.95, 14.53], [9.01, 1.74, 14.16], [10.62, 4.38, 14.1], [12.02, 7.0, 14.23], [4.51, 0.9, 15.53], [6.02, 3.5, 15.55], [7.49, 6.09, 15.57], [7.52, 0.87, 15.5], [9.03, 3.49, 15.48], [10.55, 6.08, 15.54], [1.52, 0.87, 15.47], [3.0, 3.48, 15.48], [4.52, 6.1, 15.54], [7.52, 7.83, 16.74], [4.51, 2.59, 16.74], [6.05, 5.26, 16.72], [10.53, 7.85, 16.79], [7.51, 2.6, 16.71], [9.02, 5.23, 16.75], [13.51, 7.84, 16.71], [10.55, 2.62, 16.64], [12.01, 5.24, 16.73], [9.02, 6.97, 17.98], [6.03, 1.75, 17.95], [7.52, 4.35, 17.94], [12.04, 6.98, 17.95], [9.02, 1.74, 17.93], [10.53, 4.34, 17.93], [6.0, 6.98, 17.93], [2.99, 1.76, 17.93], [4.5, 4.35, 17.96], [9.01, 3.4, 12.02], [1.4, 0.9, 12.04], [6.9, 0.53, 0.72], [4.61, 1.81, 0.78], [2.35, 0.54, 0.77], [9.1, 1.8, 0.66], [9.14, 4.4, 0.77], [6.83, 5.72, 0.87], [4.62, 4.44, 0.83], [11.37, 5.74, 0.78], [12.51, 6.4, 3.02], [10.24, 7.7, 3.05], [8.0, 6.4, 3.05], [5.7, 7.69, 3.03], [10.25, 2.47, 3.04], [7.98, 3.76, 3.04], [5.75, 2.48, 3.02], [3.44, 3.76, 3.05], [4.59, 4.43, 5.32], [11.35, 5.73, 5.3], [9.12, 4.43, 5.31], [6.83, 5.73, 5.3], [2.35, 0.52, 5.31], [9.1, 1.81, 5.32], [6.88, 0.53, 5.3], [4.59, 1.81, 5.3], [5.72, 2.48, 7.59], [3.41, 3.75, 7.59], [10.24, 2.48, 7.66], [7.97, 3.78, 7.6], [7.97, 6.39, 7.53], [5.7, 7.7, 7.58], [12.49, 6.39, 7.57], [10.24, 7.71, 7.54], [6.83, 0.5, 9.84], [4.56, 1.8, 9.83], [2.43, 0.44, 9.84], [8.94, 1.72, 10.07], [9.09, 4.57, 9.85], [6.84, 5.75, 9.78], [4.55, 4.44, 9.76], [11.33, 5.74, 9.83], [9.13, 7.04, 12.11], [6.01, 3.45, 12.21], [4.46, 6.05, 12.12]], "top_of_the_easiest_route_A": [[4.51, 1.83, 22.25], [9.05, 1.76, 21.85], [6.72, 5.64, 22.26], [11.35, 5.63, 22.25], [7.48, 6.09, 19.26], [4.51, 0.9, 19.25], [5.97, 3.5, 19.18], [10.53, 6.09, 19.25], [7.52, 0.87, 19.2], [9.01, 3.48, 19.15], [4.49, 6.07, 19.18], [1.48, 0.88, 19.15], [2.99, 3.49, 19.2], [9.01, 5.1, 20.23], [10.59, 7.89, 20.31], [7.52, 2.63, 20.37], [12.02, 5.24, 20.22], [13.54, 7.84, 20.37], [10.52, 2.62, 20.31], [6.03, 5.24, 20.21], [7.39, 7.9, 20.23], [4.51, 2.61, 20.22], [6.8, 3.04, 22.03], [4.54, 4.38, 22.4], [11.23, 3.02, 22.0], [9.05, 4.55, 21.96], [8.98, 6.95, 22.47], [6.93, 8.21, 21.96], [13.53, 7.01, 22.03], [11.17, 8.22, 22.04], [9.14, 7.06, 0.81], [4.6, 7.06, 0.73], [6.88, 3.12, 0.74], [2.34, 3.12, 0.81], [10.25, 5.1, 3.03], [5.73, 5.09, 3.03], [8.01, 1.18, 3.0], [3.49, 1.17, 3.03], [2.35, 3.14, 5.27], [6.87, 3.14, 5.27], [4.59, 7.06, 5.27], [9.12, 7.07, 5.27], [3.5, 1.18, 7.52], [8.02, 1.22, 7.54], [5.73, 5.1, 7.51], [10.22, 5.1, 7.49], [9.17, 7.13, 9.67], [4.65, 7.07, 9.71], [6.82, 3.22, 9.8], [2.35, 3.03, 9.77], [4.68, 2.69, 13.14], [5.93, 5.08, 13.06], [7.61, 7.88, 13.03], [7.42, 2.71, 13.18], [8.99, 5.21, 13.26], [10.37, 7.82, 13.18], [10.58, 2.63, 13.16], [12.11, 5.25, 12.98], [13.51, 7.74, 13.12], [3.08, 1.81, 14.17], [4.5, 4.31, 14.39], [6.08, 7.01, 14.3], [6.01, 1.66, 14.31], [7.54, 4.41, 14.29], [9.02, 6.83, 14.41], [8.97, 1.72, 14.18], [10.5, 4.3, 14.3], [12.02, 7.03, 14.21], [4.5, 0.88, 15.53], [6.0, 3.49, 15.56], [7.49, 6.09, 15.56], [7.52, 0.86, 15.49], [9.01, 3.47, 15.51], [10.54, 6.07, 15.53], [1.5, 0.87, 15.48], [3.01, 3.48, 15.51], [4.5, 6.1, 15.49], [7.53, 7.83, 16.74], [4.49, 2.62, 16.75], [6.01, 5.26, 16.73], [10.51, 7.84, 16.77], [7.5, 2.59, 16.71], [8.99, 5.24, 16.77], [13.48, 7.83, 16.69], [10.56, 2.59, 16.68], [12.01, 5.22, 16.73], [9.01, 6.97, 17.99], [6.02, 1.74, 17.95], [7.5, 4.35, 17.94], [12.03, 6.98, 17.95], [9.01, 1.74, 17.93], [10.52, 4.34, 17.94], [5.99, 6.98, 17.93], [2.99, 1.74, 17.94], [4.49, 4.36, 17.96], [9.1, 3.5, 11.93], [1.34, 0.94, 12.03], [6.91, 0.53, 0.71], [4.62, 1.81, 0.77], [2.35, 0.54, 0.77], [9.1, 1.8, 0.66], [9.15, 4.41, 0.77], [6.84, 5.72, 0.86], [4.63, 4.44, 0.82], [11.38, 5.75, 0.77], [12.52, 6.42, 3.01], [10.25, 7.71, 3.04], [8.01, 6.41, 3.05], [5.71, 7.7, 3.02], [10.26, 2.48, 3.03], [7.99, 3.77, 3.02], [5.76, 2.49, 3.01], [3.46, 3.78, 3.04], [4.61, 4.45, 5.31], [11.38, 5.75, 5.28], [9.14, 4.45, 5.31], [6.85, 5.75, 5.29], [2.37, 0.54, 5.29], [9.12, 1.83, 5.29], [6.9, 0.54, 5.29], [4.61, 1.83, 5.29], [5.75, 2.51, 7.57], [3.43, 3.8, 7.59], [10.25, 2.49, 7.58], [7.99, 3.8, 7.57], [7.99, 6.42, 7.52], [5.72, 7.72, 7.56], [12.49, 6.4, 7.59], [10.28, 7.71, 7.54], [6.86, 0.58, 9.79], [4.61, 1.88, 9.81], [2.43, 0.46, 9.8], [9.04, 1.81, 9.95], [9.12, 4.63, 9.76], [6.86, 5.78, 9.76], [4.51, 4.51, 9.76], [11.4, 4.47, 11.63], [9.07, 7.64, 12.01], [6.06, 3.42, 12.2], [4.63, 6.1, 12.07]]}, "run_times": ["search for forms and paths on the learned potential PET-MAD (140 atoms): 6,184 s on 16 vCPUs (AMD EPYC).", "r²SCAN relaxations of forms, paths and saddles in the DFT code, 19 runs (140 atoms): 20 to 156 s each on one H100.", "force constants on the learned potential PET-MAD, from which DFT's optimiser starts, 15 runs (140 atoms): 33 to 274 s each on 8 vCPUs (AMD EPYC, Intel Xeon).", "search for forms and paths on the learned potential PET-MAD, 18 runs (80 to 140 atoms): 3 to 196 s each on 8 vCPUs (AMD EPYC, Intel Xeon).", "r²SCAN single point, with a search for lower electronic states, in the DFT code, 9 runs (140 to 432 atoms): 38 to 69 s each on one H100.", "PBEsol stresses of the perfect crystal, for its lattice, in the DFT code (3 atoms): 20 s on 16 vCPUs (AMD EPYC).", "PBEsol single point, with a search for lower electronic states, in the DFT code, 5 runs (140 to 432 atoms): 22 to 35 s each on one H100.", "RPBE stresses of the perfect crystal, for its lattice, in the DFT code (3 atoms): 19 s on 16 vCPUs (AMD EPYC).", "RPBE single point, with a search for lower electronic states, in the DFT code, 5 runs (140 to 432 atoms): 21 to 32 s each on one H100.", "r²SCAN single point, with a search for lower electronic states, in the DFT code (141 atoms): 39 s on one H200.", "PBEsol single point, with a search for lower electronic states, in the DFT code (141 atoms): 22 s on one H200.", "RPBE single point, with a search for lower electronic states, in the DFT code (141 atoms): 22 s on one H200.", "r²SCAN relaxations of forms, paths and saddles in the DFT code, 7 runs (80 atoms): 156 to 542 s each on 8 vCPUs (AMD EPYC 9755, Intel Xeon 6975P-C).", "r²SCAN single point, with a search for lower electronic states, in the DFT code, 9 runs (80 to 81 atoms): 231 to 820 s each on 8 vCPUs (AMD EPYC, AMD EPYC 9755, Intel Xeon).", "PBEsol single point, with a search for lower electronic states, in the DFT code, 6 runs (80 to 81 atoms): 78 to 202 s each on 8 vCPUs (AMD EPYC, AMD EPYC 9755).", "RPBE single point, with a search for lower electronic states, in the DFT code, 6 runs (80 to 81 atoms): 99 to 244 s each on 8 vCPUs (AMD EPYC, AMD EPYC 9755).", "r²SCAN relaxation (80 atoms): 84 s on 8 vCPUs (AMD EPYC 9755).", "rev-vdW-DF2 stresses of the perfect crystal, for its lattice, in the DFT code (3 atoms): 36 s on 16 vCPUs (Intel Xeon).", "rev-vdW-DF2 single point, with a search for lower electronic states, in the DFT code, 2 runs (80 to 81 atoms): 112 to 160 s each on 8 vCPUs (AMD EPYC, AMD EPYC 9755).", "r²SCAN relaxation (431 atoms): 20 s on one H100.", "rev-vdW-DF2 single point, with a search for lower electronic states, in the DFT code, 2 runs (431 to 432 atoms): 23 to 34 s each on one H100."]}